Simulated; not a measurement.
{"formula": "Rh2MnSb", "space_group": "I4/mmm", "property": "magnetocrystalline anisotropy and orbital moments", "method": {"name": "r²SCAN with spin–orbit coupling, in the projected form, by second variation, summed by tetrahedra", "program": "dft", "known_error": "On 20 ferromagnetic metals in our tests, given their measured structures and orders, it had the measured easy direction for 16 and the anisotropy constant within a factor of two for 10, but another order can reverse its sign. r²SCAN has no unique form for spins that can tilt. On 60 random magnets with small cells, in the DFT code but with smearing, older PAW data and coarser k-meshes, the spin–orbit part in its multicollinear form, which we trust less, differed from the projected form's by a median of 21%, and had the other sign for 6. In the projected form, second variation came within 10% of self-consistent runs for 56 of the 58 of those that had both."}, "notes": ["The anisotropy is for 0 K, and includes the dipolar energy. We haven't tested the orbital moments against measurements.", "The remaining notes are on the crystal's structure and ground state.", "r²SCAN can give a metal moments that are too large, or that the real one lacks, and can choose the wrong order."], "structure": {"cell": {"a": 4.158, "c": 7.078}, "sites": [["Rh", "4d", 0, 0.5, 0.25], ["Mn", "2a", 0, 0, 0], ["Sb", "2b", 0, 0, 0.5]], "relaxed_in": "r²SCAN", "starting_structure": "a calculated one from the Materials Cloud three-dimensional crystals database, as copied in the data set Massive Atomic Diversity"}, "values": {"anisotropy_constant_MJ_per_m3": -0.27, "anisotropy_energy_meV_per_magnetic_atom": -0.1, "easy_plane_at_right_angles_to": "c", "direction_is_clear_of_the_k_point_error": true, "field_that_turns_it_out_of_the_plane_T": 0.8, "spin_magnetisation_T": 0.86, "orbital_moments_μB": {"spins along c": {"Rh": 0.012, "Mn": 0.028}, "spins along a": {"Rh": 0.004, "Mn": 0.021}}}, "ground_state": {"method": "r²SCAN", "program": "dft", "energy_above_hull_meV_per_atom": 29, "magnetic_order": "ferromagnetic"}, "notes_on_the_results": {"notes": ["Spin–orbit coupling is added to the collinear state by second variation. In r²SCAN the spin moments within atomic spheres are Rh 0.26, Mn 3.98 μB.", "The spins lie in the plane at right angles to c. Along c they cost 0.104 meV per magnetic atom more, so K = −0.272 MJ/m³, to within about 0.027 from the k-points and how they are summed.", "In meV per magnetic atom, the energy along a less that along c is made of −0.110 from spin–orbit coupling in second variation with smearing, +0.002 from removing the smearing and +0.004 from the dipolar fields between the atoms (without a sample's shape). Half the change in each element's spin–orbit energy is Rh +0.034, Mn −0.019, Sb −0.139. That splits what two elements cause together equally between them, and would add up to the first part if second order were exact.", "Orbital moments are means over a site's atoms, projected on orthogonalised (Löwdin) atomic orbitals, in second variation, and positive where parallel to the atom's spin.", "As a magnet it has no easy axis, and so no magnetic hardness.", "The dipolar part is summed over the spin density of the run without spin–orbit coupling. It leaves out each atom's field on itself, taking an atom to be all the points that lie nearest to it.", "In its projected form, r²SCAN sees the spin density only along the direction that is being tested, so a tilt of the spins away from that direction has no exchange field.", "The finest k-mesh has 16,200 points. The directions' energies are summed on it by tetrahedra, which have no smearing but converge more slowly with the k-mesh. The density, the spin and orbital moments and the elements' shares have a Gaussian smearing of 0.1 eV. The PAW data and the cutoff, of 528 eV, are the defaults of the DFT code."]}, "run_times": {"this_property": ["r²SCAN single point (4 atoms, 600 k-points, spin-polarised): 22 s on 4 vCPUs (Intel Xeon).", "NumPy and SciPy, dipolar sum over the spin density: 4 s on 4 vCPUs (Intel Xeon).", "r²SCAN single point with force-theorem magnetic anisotropy, continued from the converged state, 2 runs (4 atoms, 600 k-points, spin-polarised): 3.5 min (4,800-point k-mesh for the non-self-consistent bands) and 6.5 min (16,200-point k-mesh for the non-self-consistent bands) on 4 vCPUs (Intel Xeon).", "Together these used 42 vCPU-minutes."]}}